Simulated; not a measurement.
{"formula": "Rb2Pu2O7", "space_group": "Imma", "property": "magnetic ordering temperature, exchange couplings and magnons", "method": {"name": "r²SCAN+U (U = 1 eV on Pu) fit to collinear orders' energies, with a classical Monte Carlo", "program": "The DFT code and UppASD 6.0.2", "known_error": "Our tests had too few crystals with such spins to give its error."}, "notes": ["These values belong to the calculated collinear order, which may well not be the real one, and another order would have others.", "The couplings are from the energies of collinear orders, with the relaxed crystal held. 23 runs were made, in cells of up to 44 atoms. The k-meshes have 30 to 64 points.", "The Curie–Weiss temperature is much rougher than an ordering temperature, and can have the wrong sign where couplings compete.", "With the same couplings, quantum spins S would have mean-field and Curie–Weiss temperatures (S + 1)/S times as large as these classical ones.", "With a U the couplings and magnons may still be too strong. Classical spins order too low, which can hide that in the temperature.", "An element's sites are numbered as they come in the structure.", "The remaining notes are on the crystal's structure and ground state.", "With spin–orbit coupling a gap in r²SCAN+U is usually too narrow, so it needn't be nearer the real one than the gap without.", "r²SCAN+U can choose the wrong magnetic order, or give one to a crystal that really has none."], "caution": "The crystal's structure or ground state is in some doubt; see the notes after the results.", "structure": {"cell": {"a": 8.163, "b": 11.156, "c": 8.316}, "sites": [["Rb", "4a", 0, 0, 0], ["Rb", "4c", 0.25, 0.25, 0.25], ["Pu", "4b", 0, 0, 0.5], ["Pu", "4d", 0.25, 0.25, 0.75], ["O", "4e", 0, 0.25, 0.8311], ["O", "8h", 0, 0.081, 0.3122], ["O", "16j", 0.1986, 0.1232, 0.5813]], "relaxed_in": "r²SCAN+U (U = 1 eV on Pu)", "starting_structure": "a calculated one from the Alexandria database"}, "values": {"curie_temperature_K": null}, "ground_state": {"method": "r²SCAN+U", "program": "dft", "energy_above_hull_meV_per_atom": 40, "magnetic_order": "ferromagnetic", "kind_of_order_is_decided_in_this_method": false}, "notes_on_the_results": {"notes": ["Because of the f moments of Pu, none of the figures below is given as a value.", "They are fitted to E = −Σ J e·e over pairs of unit vectors, so a positive J favours parallel spins. There are 13 couplings, out to 8.2 Å, which take in those of longer bonds. Of the couplings, 4 are too small to tell from none, and taken as none. The fit misses the energies by 0.03 meV per spin, where those energies span 11 meV per spin. The spins are Pu1 2.0 and Pu2 2.0 μB, by the orders' net moments. Spin–orbit coupling is left out, and the functional describes the f moments of Pu badly, so what follows may be far from the truth.", "The chief couplings in meV, each with the first atom's number of such neighbours: Pu1–Pu2 +2.68 (4 at 4.03 Å), +0.11 (4 at 7.04 Å); Pu2–Pu2 −4.64 (2 at 4.08 Å), −0.11 (4 at 6.96 Å), +0.32 (4 at 8.07 Å), +0.08 (2 at 8.16 Å); Pu1–Pu1 +0.54 (2 at 5.58 Å), +0.12 (4 at 5.83 Å), +0.10 (4 at 8.07 Å).", "All of one atom's couplings add up to: Pu1 +13.1, Pu2 +2.92 meV.", "Cooled in UppASD, the model ends in a spiral or canted state, 0.88 meV per spin below this order. That gain is 17.9% of the cooled state's energy. In that state the Pu1–Pu2 pairs at 4.03 Å that are parallel in this order have a mean cosine of +0.57, and the Pu2–Pu2 pairs at 4.08 Å that are parallel in this order have a mean cosine of −0.34.", "In a classical Monte Carlo (UppASD) the cooled state orders at 17 K, against 43 K in mean field. That state isn't the collinear order that was calculated. The Curie–Weiss temperature is +31 K for these classical spins.", "The remaining notes are on the crystal's structure and ground state.", "The crystal lies 40 meV per atom above another structure of this formula, one built by analogy with a form of Rb₂U₂O₇, in space group P-1.", "The ground state's moments on plutonium are the spins alone, without the orbital moments that spin–orbit coupling brings. The real moments on plutonium, and their order, may be quite different, or they may vanish.", "The magnetic order is undecided, since the lowest states are too close to rank with confidence.", "The gap depends on the order: in r²SCAN+U and on the same k-points, another state, with a net moment of 2.0 μB per formula unit, has a gap that is 0.42 eV wider."]}, "run_times": {"this_property": ["r²SCAN+U single point, 23 runs (spin-polarised): from 38 s (22 atoms, 4×4×4 k-mesh) to 5.1 min (44 atoms, 30 k-points) on 16 vCPUs, summing to 55 min.", "UppASD, classical Heisenberg Monte Carlo temperature scan with the model's ground state (4 spins and 38 couplings per cell, supercells of some thousands of spins): 28 s on 16 vCPUs (AMD EPYC).", "Together these used 15 vCPU-hours."]}}